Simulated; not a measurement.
{"formula": "Mg2V3O8", "space_group": "C2/m", "property": "orbital make-up of the electronic states", "method": {"name": "r²SCAN+U (U = 1 eV on V), with Löwdin's projections of the states", "program": "our DFT code", "known_error": "In our tests on eleven compounds of Cr to Ni, VASP's U, which acts on other orbitals than our DFT code's, gave the d states 1 to 9 points more of the valence edge, in one made the lowest empty state another band's, and moved the d states' centre up by up to 0.4 eV and the anion's p down by up to 0.6 in the five where those were compared, while another choice of orbitals often changes a share by 10 to 60% of itself."}, "notes": ["Our DFT code projects the states on free atoms' orbitals, made orthogonal by Löwdin's method, and our own script averages over energy, so counts and shares are approximate.", "A shell's centre is the mean energy of the middle 80% of its filled states, over all its element's atoms, and its marks are the means around their 10% and 90% points. Its count includes its share of the bonds, so a formally empty shell has one too.", "What a shell has below the lowest energy that is counted, as in the 2s bands of N, O and F, is left out, so its count can be short.", "Energies are from the valence-band top, and states are counted down to −12 eV. A shell may have gaps between its marks, so its centre is a mean and needn't be a level. Weight in a distant band can pull a mark far out, and the centre too.", "The U lowers the filled states of the shell that it acts on and raises the empty ones, so these figures depend on its size.", "The shares of the highest filled and the lowest empty state are means over any states that are degenerate with them. Those within 0.3 eV can differ, since a flatter band nearby can outweigh that state.", "The rest of the states lies in shells that aren't named, such as most elements' outer s, or in no orbital, as between the atoms. Most metals' empty p shells aren't projected on, so their neighbours' counts and shares take in part of that weight.", "The remaining notes are on the crystal's structure and ground state.", "r²SCAN+U can choose the wrong magnetic order, or give one to a crystal that really has none.", "A U can give moments to a compound with one d electron that really has none, as it does the metal SrVO₃, and VO₂, whose ions really pair."], "caution": "The crystal's structure or ground state is in some doubt; see the notes after the results.", "values": {"filled_shells": {"V 3d": {"electrons_per_atom": 2.9, "centre_eV": -3.71, "lower_mark_eV": -6.0, "upper_mark_eV": -0.2}, "O 2p": {"electrons_per_atom": 5.0, "centre_eV": -3.93, "lower_mark_eV": -5.9, "upper_mark_eV": -2.1}}, "shares_within_0.3_eV_of_the_valence_band_top_percent": {"V 3d": 74, "O 2p": 24, "the rest": 2}, "shares_within_0.3_eV_of_the_conduction_band_bottom_percent": {"V 3d": 76, "O 2p": 22, "the rest": 2}, "shares_of_the_highest_filled_state_percent": {"V 3d": 64, "O 2p": 32, "the rest": 3}, "shares_of_the_lowest_empty_state_percent": {"V 3d": 77, "O 2p": 21, "the rest": 2}}, "structure": {"cell": {"a": 10.312, "b": 5.971, "c": 4.773, "beta": 110.72}, "sites": [["Mg", "4i", 0.2754, 0, 0.8456], ["V", "2a", 0, 0, 0], ["V", "4h", 0, 0.27, 0.5], ["O", "4i", 0.1065, 0, 0.4006], ["O", "4i", 0.3961, 0, 0.5834], ["O", "8j", 0.1165, 0.2238, 0.8932]], "relaxed_in": "r²SCAN+U (U = 1 eV on V)", "starting_structure": "a calculated one from the Alexandria database"}, "ground_state": {"method": "r²SCAN+U", "program": "our DFT code", "energy_above_hull_meV_per_atom": 55, "magnetic_order": "antiferromagnetic"}, "notes_on_the_results": {"notes": ["The remaining notes are on the crystal's structure and ground state.", "The crystal's relaxation began in space group P2 with 26 atoms in the primitive cell, and ended within 0.03 Å of the higher symmetry of space group C2/m.", "Another structure of this formula, one from the Materials Project in space group P31c, lies 12 meV per atom below the crystal.", "Relaxing the crystal in its magnetic order failed or led to another order, so its structure is not its own minimum.", "The electrons with a U may settle in several states, and this is the lowest that a search found in this cell."]}, "run_times": {"this_property": ["Our DFT code, r²SCAN+U single point with density of states (52 atoms, 54 k-points, 432-point k-mesh for the density of states, spin-polarised): 7.4 min on 16 vCPUs (AMD EPYC)."]}}